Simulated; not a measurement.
{"formula": "C7H11NO4", "space_group": "P2_1", "property": "refractive index and optical absorption", "method": {"name": "r²SCAN+rVV10 by independent particles, moved to HSE06's gap, without excitons, local fields, phonons or spin–orbit coupling", "program": "dft", "known_error": "In our tests on three crystals of molecules or rare-gas atoms the refractive index was 6 to 9% too high, partly because their relaxed cells are denser than the measured ones."}, "notes": ["Local fields, which are strong in a molecule or a molecular ion, would lower the index most along its bonds, and can halve the birefringence, though they hardly changed a carbonate's.", "The onsets rest on HSE06's gap, which is too narrow in such crystals, and leave out excitons, which lower a real edge and so take back much of that error, or reverse it. In our two tests, that gap lay 0.3 and 0.4 eV above the measured edge of absorption.", "Coordinates of k are in the reciprocal axes of the conventional cell.", "The remaining notes are on the crystal's structure and ground state.", "In a crystal of molecules, the gap in r²SCAN+rVV10 was typically 35 to 45% narrower than by G₀W₀ in our tests."], "values": {"refractive_index_at_long_wavelengths": 1.63, "electronic_permittivity": 2.65, "refractive_index_at_589_nm": 1.64, "refractive_index_at_589_nm_by_polarisation": {"at 36° from c": 1.57, "along b": 1.66, "at 44° from a": 1.7}, "birefringence_at_long_wavelengths": 0.118, "birefringence_at_589_nm": 0.125, "abbe_number": 61, "onset_of_direct_absorption_at_1_per_μm_eV": 6.31, "onset_above_band_gap_eV": 0.0, "onset_of_direct_absorption_at_10_per_μm_eV": 6.43, "direct_absorption_at_589_nm_per_μm": 0, "efficiency_of_an_ideal_solar_cell_0.5_μm_thick_by_direct_absorption_percent": 0.0}, "structure": {"cell": {"a": 4.596, "b": 14.447, "c": 5.413, "beta": 98.86}, "sites": [["C", "2a", 0.0196, 0, 0.1119], ["C", "2a", 0.0306, 0.7065, 0.3645], ["C", "2a", 0.0753, 0.4145, 0.0478], ["C", "2a", 0.0972, 0.2396, 0.8982], ["C", "2a", 0.1527, 0.3436, 0.8595], ["C", "2a", 0.1745, 0.9607, 0.3607], ["C", "2a", 0.2002, 0.7922, 0.4717], ["H", "2a", 0.0773, 0.7327, 0.9843], ["H", "2a", 0.1141, 0.8891, 0.8718], ["H", "2a", 0.1215, 1.0006, 0.5195], ["H", "2a", 0.1655, 0.0453, 0.0268], ["H", "2a", 0.1538, 0.195, 0.5306], ["H", "2a", 0.233, 0.6013, 0.534], ["H", "2a", 0.2546, 0.4292, 0.1988], ["H", "2a", 0.3148, 0.585, 0.989], ["H", "2a", 0.3781, 0.3527, 0.8207], ["H", "2a", 0.4133, 0.9601, 0.369], ["H", "2a", 0.4371, 0.219, 0.153], ["O", "2a", 0.2064, 0.6271, 0.3645], ["O", "2a", 0.2308, 0.5521, 0.8378], ["O", "2a", 0.3484, 0.1888, 0.996], ["O", "2a", 0.4249, 0.7947, 0.6296], ["N", "2a", 0.0634, 0.8661, 0.3609]], "relaxed_in": "r²SCAN+rVV10", "starting_structure": "a measured one from the Crystallography Open Database"}, "ground_state": {"method": "r²SCAN+rVV10", "program": "dft", "energy_above_hull_meV_per_atom": 184, "magnetic_order": "none"}, "notes_on_the_results": {"notes": ["Every transition is moved up by 1.22 eV, which makes the least direct gap 6.31 eV, as in HSE06. That is also its band gap.", "The transition across r²SCAN+rVV10's least direct gap, at the zone-boundary point k = (0.5, 0, 0), is weak: its Kane energy 2|p|²/m is 0.65 eV, as a mean over polarisations. The first transition at that point whose mean Kane energy is 1 eV or more lies 0.21 eV higher.", "Some polarisation reaches 1 per μm at 6.31 eV, and at 6.44 eV all of them do, a spread of 0.13 eV. The first polarisation lies at 44° from a and the last at 36° from c, 89° apart.", "Up to 13 eV, the mean ε₂, smoothed by 0.1 eV, has peaks of 1.7 at 6.7 eV, 0.86 at 8.4 eV and 1.8 at 10.1 eV."]}, "run_times": {"this_property": ["HSE06 single point with band energies (46 atoms, 16 k-points, bands at 5 k-points): 19 s on 16 vCPUs (AMD EPYC).", "r²SCAN+rVV10 single point with independent-particle optics (46 atoms, 42 k-points, 165 bands, k·p interpolation between the k-points): 35 s on 16 vCPUs (AMD EPYC).", "r²SCAN+rVV10 single point with independent-particle optics (46 atoms, 42 k-points, 1 k-point for the optics, 69 empty bands): 25 s on 16 vCPUs (Intel Xeon).", "Together these used 21 vCPU-minutes."]}}